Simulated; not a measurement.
{"formula": "GdScH2Br4", "space_group": "P-6m2", "property": "effective masses", "method": {"name": "r²SCAN+rVV10 without spin–orbit coupling or phonons, as the bare bands' conductivity masses, averaged over each edge's carriers at 300 K", "program": "The DFT code and BoltzTraP2 26.3.1"}, "notes": ["A carrier's mass is the harmonic mean over directions.", "The distance to the next band is the least at one k-point, among the states within 0.1 eV of the edge.", "Spin–orbit coupling on its heavy atoms can change the masses markedly.", "The moments are held in their order, which a real crystal may have lost at 300 K. Another order, even of nearly the same energy, can halve or double a heavy mass.", "The magnetic cell is 4 times as large as the crystal's primitive cell. That folds the bands, so the next band can be the same one, brought from another wavevector.", "The remaining notes are on the crystal's structure and ground state.", "The gap of a halide in r²SCAN+rVV10 is typically 25 to 35% too narrow, by our tests.", "r²SCAN+rVV10 can choose the wrong magnetic order, or give one to a crystal that really has none."], "caution": "Some of these results are doubtful; see the notes after them.", "structure": {"cell": {"a": 3.73, "c": 13.911}, "sites": [["Gd", "1a", 0, 0, 0], ["Sc", "1b", 0, 0, 0.5], ["H", "1c", "1/3", "2/3", 0], ["H", "1f", "2/3", "1/3", 0.5], ["Br", "2h", "1/3", "2/3", 0.3707], ["Br", "2i", "2/3", "1/3", 0.1411]], "relaxed_in": "r²SCAN+rVV10", "starting_structure": "a calculated one from the Open Quantum Materials Database"}, "values": {"electron_mass_mₑ": 9.2, "electron_masses_by_direction_mₑ": {"in the ab plane": 8.5, "along c": 11}, "electron_density_of_states_mass_mₑ": 17, "effective_density_of_conduction_states_at_300_K_per_cm3": 1.7e+21, "distance_to_the_next_conduction_band_of_its_spin_eV": 0.0, "hole_mass_mₑ": 2.7, "hole_masses_by_direction_mₑ": {"in the ab plane": 2.1, "along c": 5.8}, "hole_density_of_states_mass_mₑ": 3.9, "effective_density_of_valence_states_at_300_K_per_cm3": 1.9e+20, "distance_to_the_next_valence_band_of_its_spin_eV": 0.51}, "ground_state": {"method": "r²SCAN+rVV10", "program": "dft", "energy_above_hull_meV_per_atom": 23, "magnetic_order": "antiferromagnetic"}, "notes_on_the_results": {"on_the_method": {"known_error": "We have no test on magnets or on bands as narrow as its electrons', whose masses depend strongly on the functional, and whose real carriers often hop as small polarons."}}, "run_times": {"this_property": ["r²SCAN+rVV10 single point with band energies, 9 runs (32 atoms, 144 k-points, spin-polarised): from 48 s (bands at 2 k-points) to 7.9 min (bands at 160 k-points) on 16 vCPUs, summing to 34 min.", "BoltzTraP2, band interpolation and Boltzmann transport (32 atoms, 48 bands, 377 irreducible k-points): 9 s on 4 vCPUs (AMD EPYC).", "Together these used 9.2 vCPU-hours."]}}